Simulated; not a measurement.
{"formula": "La2CoTiO6", "space_group": "P2_1/c", "property": "electric field gradients and quadrupole couplings", "method": {"name": "r²SCAN+U (U = 2.3 eV on Co and 1.4 eV on Ti)", "program": "dft", "known_error": "In our tests on 74 crystals, none a known magnet or with a U, 83 quadrupole couplings lay typically 10% from the measured ones, but small ones can be far off, and in four salts with nearly degenerate d orbitals Fe's Mössbauer splittings were mostly 1.6 to 3 times too large."}, "notes": ["The gradients are for atoms at rest. Vzz is the tensor's principal value of largest size. A coupling is the size of eQVzz/h, for the isotope's tabulated quadrupole moment Q (Stone, IAEA, INDC(NDS)-0833, 2021). A site's number counts its element's sites in the structure's order.", "The gradients are those of the magnetic state, whose order, uneven filling of the orbitals or slight distortion can give a site a gradient or an asymmetry that the structure's symmetry forbids. Where it makes a site's atoms differ, the largest is given. An NQR line leaves out the hyperfine field of that order, which would split it.", "The remaining notes are on the crystal's structure and ground state.", "In our tests on oxides, the gap in r²SCAN with a U missed measured ones by 0.5 eV on average, and was about as often too wide as too narrow.", "r²SCAN+U can choose the wrong magnetic order, or give one to a crystal that really has none."], "caution": "Some of these results are doubtful; see the notes after them.", "values": {"sites": {"La": {"Vzz_1e21_V_per_m2": -10.9, "asymmetry": 0.34, "isotope": "139La", "quadrupole_coupling_size_MHz": 54.4, "highest_NQR_line_MHz": 11.5}, "Co": {"Vzz_1e21_V_per_m2": 10.4, "asymmetry": 0.3, "Vzz_axis": "at 60° to its shortest bond (to O)", "isotope": "59Co", "quadrupole_coupling_size_MHz": 106, "highest_NQR_line_MHz": 22.5}, "Ti": {"Vzz_1e21_V_per_m2": -0.55, "asymmetry": 0.89, "isotope": "49Ti", "quadrupole_coupling_size_MHz": 3.29, "highest_NQR_line_MHz": 0.646}, "O1": {"Vzz_1e21_V_per_m2": 2.1, "asymmetry": 0.71, "isotope": "17O", "quadrupole_coupling_size_MHz": 1.3, "highest_NQR_line_MHz": 0.361}, "O2": {"Vzz_1e21_V_per_m2": 1.85, "asymmetry": 0.95, "isotope": "17O", "quadrupole_coupling_size_MHz": 1.15, "highest_NQR_line_MHz": 0.306}, "O3": {"Vzz_1e21_V_per_m2": 2.03, "asymmetry": 0.89, "isotope": "17O", "quadrupole_coupling_size_MHz": 1.25, "highest_NQR_line_MHz": 0.338}}}, "structure": {"cell": {"a": 5.561, "b": 5.64, "c": 9.644, "beta": 125.1}, "sites": [["La", "4e", 0.2578, 0.0412, 0.7494], ["Co", "2a", 0, 0, 0], ["Ti", "2d", 0.5, 0, 0.5], ["O", "4e", 0.1771, 0.0213, 0.2587], ["O", "4e", 0.2614, 0.7025, 0.0418], ["O", "4e", 0.3445, 0.2192, 0.0452]], "relaxed_in": "r²SCAN+U (U = 2.3 eV on Co and 1.4 eV on Ti)", "starting_structure": "a calculated one from the Open Quantum Materials Database"}, "ground_state": {"method": "r²SCAN+U", "program": "dft", "energy_above_hull_meV_per_atom": 0, "magnetic_order": "antiferromagnetic"}, "notes_on_the_results": {"notes": ["By Löwdin's projections, Co's d orbitals hold 7.22 electrons, and dxy + dx²−y² − (dxz + dyz)/2 − dz² is +0.39, with z along the axis of Vzz. These counts move charge from anions to cations, so they compare only between sites with like neighbours, and to about 0.03 electron. A positive imbalance makes Vzz more positive, but uneven p orbitals, which aren't counted, often outweigh it.", "Where the asymmetry is near 1, Vzz's sign and axis say little.", "The remaining notes are on the crystal's structure and ground state.", "Learned potentials relaxed some other structures of this formula and put them higher, and DFT didn't calculate them, so one may still be lower.", "The electrons with a U may settle in several states, and this is the lowest that a search found in this cell."]}, "run_times": {"this_property": ["r²SCAN+U single point with electric field gradients (40 atoms, 80 k-points, spin-polarised): 66 s on 16 vCPUs (AMD EPYC).", "r²SCAN+U single point (40 atoms, 80 k-points, spin-polarised): 72 s on 16 vCPUs (AMD EPYC).", "Together these used 37 vCPU-minutes."]}}